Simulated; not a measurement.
{"formula": "CsPu3F10", "space_group": "C2/m", "property": "magnetic ground state among collinear orders", "method": {"name": "r²SCAN+U (U = 1 eV on Pu)", "program": "dft", "known_error": "Our tests don't give its error for the magnetic order of a compound of Np or Pu, and it can choose the wrong order, or give one to a crystal that really has none."}, "notes": ["The moments are spins alone, and a site's is that within a sphere whose radius is about 0.4 of its atom's shortest bond.", "A label such as Pu1 counts that element's sites, in the structure's order.", "The values with spin–orbit coupling rest on a further run, with no atom moved and the spins started along c. All the others leave it out. A small change in an actinide's spin doesn't show that the coupling matters little.", "The moments on plutonium are the spins alone, without the orbital moment, which opposes the spin and is usually as large or larger. The real moments on plutonium, and their order, may be quite different, or they may vanish. With five 5f electrons plutonium's real moment is about 1 μB at most, and with six it is zero, so a larger spin here doesn't mean a larger real moment.", "With spin–orbit coupling a gap in r²SCAN+U is usually too narrow, so it needn't be nearer the real one than the gap without."], "caution": "Some of these results are doubtful; see the notes after them.", "structure": {"cell": {"a": 14.957, "b": 8.633, "c": 8.646, "beta": 125.17}, "sites": [["Cs", "4i", 0.2501, 0, 0.252], ["Pu", "4i", 0.239, 0, 0.7234], ["Pu", "8j", 0.0086, 0.2399, 0.7491], ["F", "4g", 0, 0.1707, 0], ["F", "4i", 0.1059, 0, 0.3825], ["F", "4i", 0.1111, 0, 0.8329], ["F", "4i", 0.4975, 0, 0.6682], ["F", "8j", 0.1094, 0.2195, 0.6069], ["F", "8j", 0.1639, 0.3292, 0.3303], ["F", "8j", 0.17, 0.3375, 0.0072]], "relaxed_in": "r²SCAN+U (U = 1 eV on Pu)", "starting_structure": "a calculated one from the Alexandria database"}, "values": {"magnetic_order": "ferromagnetic", "kind_of_order_is_decided_in_this_method": false, "net_moment_μB_per_formula_unit": 15.0, "magnetisation_T": 0.77, "site_moments_μB": {"Pu1": 4.4, "Pu2": 4.41}, "with_spin_orbit": {"sizes_of_spin_moments_μB": {"Pu": 4.25}, "net_spin_moment_μB_per_formula_unit": 14.55}, "without_it_on_the_same_k_points": {"sizes_of_spin_moments_μB": {"Pu": 4.4}, "net_spin_moment_μB_per_formula_unit": 15.0}, "list_of_orders": [{"order": "parallel spins", "energy_meV_per_magnetic_atom": 0}, {"order": "spins opposed in none of the Pu1–Pu2 pairs at 4.13 Å, none at 4.15 Å, half of the Pu2–Pu2 pairs at 4.49 Å, half of the Pu1–Pu2 pairs at 4.50 Å and none of the Pu2–Pu2 pairs at 5.91 Å", "energy_meV_per_magnetic_atom": 0.0}, {"order": "spins opposed in none of the Pu1–Pu2 pairs at 4.13 Å, all at 4.15 Å, none of the Pu2–Pu2 pairs at 4.49 Å, none of the Pu1–Pu2 pairs at 4.50 Å and none of the Pu2–Pu2 pairs at 5.91 Å", "energy_meV_per_magnetic_atom": 0.1}]}, "ground_state": {"method": "r²SCAN+U", "program": "dft", "energy_above_hull_meV_per_atom": 32}, "notes_on_the_results": {"notes": ["By their coarse meshes of k-points, the list's energies can be several meV off.", "The lowest orders that were compared lie within 1 meV per magnetic atom of each other, so in this method the crystal would order only below about 10 K, if at all, unless other pairs of spins couple more strongly.", "The crystal's relaxation began in space group Fm-3m with 28 atoms in the primitive cell, and didn't keep that symmetry.", "The magnetic order is undecided, since the lowest states are too close to rank with confidence. One of them has opposed spins and no net moment, and the values are for another. The pairs that F bridges at over 140° are Pu–F–Pu at 4.50 Å (149 to 150°).", "This is the lowest state found from 27 collinear starts. The list's distances and energies, per Pu, are from rougher runs with fewer k-points, on the structure relaxed from parallel spins. With the full k-points, and relaxed only where that promised a gain, the best other state lies 0.2 meV per Pu higher. In the rougher runs, an opposed order at +0.6 meV per Pu has a gap in r²SCAN+U that is 0.07 eV wider than parallel spins'. The list leaves out further states, from +0.1 up.", "The electrons with a U may settle in several states, and this is the lowest that a search found in this cell. The orbitals with a U have less symmetry than the starting structure, and the atoms were free to follow. An order of f orbitals can distort a crystal far more here than it really does. A run that starts from free atoms' orbitals, with high parallel spins, ends instead in another insulating state. That lies 113 meV per atom above the lowest state that a search of the orbitals finds, with both on a starting guess that a learned potential had relaxed and DFT hadn't."]}}